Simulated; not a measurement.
{"material": "ErGa₂ on 4H-SiC(0001)", "family": "contacts to silicon carbide", "design": {"semiconductor": "4H-SiC", "face": "(0001)", "contact": "ErGa2"}, "name": "ErGa₂ on 4H-SiC(0001)", "semiconductor": "4H-SiC", "semiconductor_face": "(0001)", "contact": "ErGa2", "contact_structure": "relaxed from COD 1525485", "contact_space_group": "P6/mmm", "spin": "none, so any magnetic order is left out", "terminating_element": null, "segregated_element": null, "method": "Periodic cells of alternating semiconductor and contact, each with two interfaces and its own orientation of the contact, which takes the strain. The learned potential PET-MAD chose each cell's endings and arrangement. Our DFT code then relaxed all but the semiconductor's middle in r²SCAN (PAW, 480 eV). A barrier joins r²SCAN's Fermi level to the bulk's HSE06 band edges through the electrostatic potential in that middle, with spin–orbit coupling in the valence edge. It is the named face's, and the interface energy is the mean of that face's and the opposite one's. The interface energy is against the bulk semiconductor and the strained contact, whose strain energy is the learned potential's, at the chemical potentials given, which are in the middle of any range that is left free, and against the pure element for any added atoms. That with no reservoir has each cell at the potentials that favour it least, of those that the two crystals allow. A relaxation has settled once its forces are under 0.12 eV/Å and the next step promises under 0.03 eV, or once they are under 0.35 eV/Å and two steps have gained under 0.03 eV.", "check_against_measurements": {"summary": "This method failed its comparison with measurements on such contacts. Against 8 published barriers of cleanly laid or reacted contacts on bare 6H-SiC, it was 0.39 eV off (root mean square), and 0.18 eV too high on average. Seven more, on oxygen-covered 3C-SiC, were 0.71 eV too low. Over all 15, the difference between two contacts was 0.51 eV off, which is worse than the 0.41 eV of predicting none, and had the right sign in only 12 of 23 pairs that differ by 0.2 eV or more. Most compounds, and interface energies, are unchecked. The calculated gaps are 0.11 to 0.14 eV under the measured ones in Hara's thesis (Kyoto University). So these values are this method's, and aren't known to be a real contact's.", "properties": {}}, "known_limit": "Where our DFT code holds a lanthanide's 4f shell in the core, it uses pslibrary's PAW files with an added f projector. That projector was set by agreement with VASP, so a repeat in VASP isn't wholly independent.", "notes": ["on this polar face the barrier is rough, as the potential's slope in the semiconductor's middle is followed in a straight line to the face", "the 4f electrons of Er are held in the core, as for a trivalent atom", "every interface is clean and at 0 K; the search lets the outer 3 to 4 Å of each crystal mix, which for a reactive metal can take up most or all of the contact, as that may be only 11 Å thick", "the search is short and can miss the lowest arrangement, and the barriers have no image lowering or band bending", "the k-mesh is shifted to leave out the zone's centre, so states at a band's very edge aren't sampled; a negative barrier means that the Fermi level lies in the band, and its size is rough", "VASP supplied the band edges' small steps from the k-mesh to the true extrema, and the spin–orbit shift", "the learned potential was given Y in place of Er", "the search could add or remove outer atoms, so the element that meets the contact needn't be the one that usually ends this face"], "electron_barrier_eV": 1.55, "hole_barrier_eV": 1.59, "hse06_band_gap_eV": 3.14, "interface_energy_J_per_m2": 1.64, "interface_energy_with_no_reservoir_J_per_m2": 2.08, "values_are": "means over the cells", "cells_without_a_result": 0, "barrier_standard_error_eV": 0.18, "barrier_standard_error_is": "from these cells' scatter", "chemical_potentials_against_the_elements_eV": {"Si": -0.36, "C": -0.36, "Er": -1.1, "Ga": -0.55}, "cells": [{"contact_face": "(0001)", "contact_strains_percent": [-2.0, -2.0], "area_angstrom2": 57.4, "formula": "C63Er16Ga24Si63", "electron_barrier_eV": 1.74, "hole_barrier_eV": 1.39, "interface_energy_J_per_m2": 1.5, "rough_electron_barrier_at_the_opposite_face_eV": 1.77, "k_mesh": [4, 4, 1], "largest_force_eV_per_angstrom": 0.075, "relaxation_settled": true, "thickest_mixed_layer_angstrom": 0.0, "contact_atoms": 40, "contact_atoms_over_3.6_angstrom_from_the_semiconductors": 32, "structure_from_the_learned_potential": {"lattice_angstrom": [[-1.538, 7.991, 0.0], [-6.152, -5.327, 0.0], [2.321, 5.791, 38.021]], "species": ["Ga", "Ga", "Ga", "Ga", "Ga", "Ga", "Ga", "Ga", "Er", "Er", "Er", "Er", "C", "C", "C", "C", "C", "C", "C", "Si", "Si", "Si", "Si", "Si", "Si", "Si", "C", "C", "C", "C", "C", "C", "C", "Si", "Si", "Si", "Si", "Si", "Si", "Si", "C", "C", "C", "C", "C", "C", "C", "Si", "Si", "Si", "Si", "Si", "Si", "Si", "C", "C", "C", "C", "C", "C", "C", "Si", "Si", "Si", "Si", "Si", "Si", "Si", "C", "C", "C", "C", "C", "C", "C", "Si", "Si", "Si", "Si", "Si", "Si", "Si", "C", "C", "C", "C", "C", "C", "C", "Si", "Si", "Si", "Si", "Si", "Si", "Si", "C", "C", "C", "C", "C", "C", "C", "Si", "Si", "Si", "Si", "Si", "Si", "Si", "C", "C", "C", "C", "C", "C", "C", "Si", "Si", "Si", "Si", "Si", "Si", "Si", "C", "C", "C", "C", "C", "C", "C", "Si", "Si", "Si", "Si", "Si", "Si", "Si", "Er", "Er", "Er", "Er", "Ga", "Ga", "Ga", "Ga", "Ga", "Ga", "Ga", "Ga", "Er", "Er", "Er", "Er", "Ga", "Ga", "Ga", "Ga", "Ga", "Ga", "Ga", "Ga", "Er", "Er", "Er", "Er"], "cartesian_positions_angstrom": [[-6.155, -0.006, -14.749], [-2.218, -1.346, -14.679], [-5.427, -3.92, -14.68], [-3.129, 2.582, -14.681], [-2.292, 4.768, -14.409], [-5.488, 2.255, -14.413], [-4.531, -1.712, -14.412], [-1.541, 0.88, -14.185], [-4.618, 4.437, -12.413], [-1.663, 6.737, -12.288], [-6.548, -2.151, -12.289], [-4.102, 0.731, -12.287], [-6.154, -0.002, -10.548], [-3.11, 5.354, -10.446], [-4.627, -2.707, -10.447], [-4.577, 2.673, -10.444], [-3.088, 0.016, -10.336], [-1.521, 2.66, -10.337], [-1.553, 7.972, -10.338], [-4.618, -0.927, -9.823], [-6.123, 1.791, -9.823], [-1.572, 4.457, -9.823], [-6.145, -3.601, -9.76], [-3.043, 1.807, -9.759], [-1.588, -0.876, -9.761], [-4.617, 4.437, -9.721], [-4.63, -0.896, -7.898], [-6.141, 1.763, -7.898], [-1.536, 4.454, -7.898], [-3.078, 1.781, -7.852], [-1.545, -0.894, -7.853], [-6.146, -3.557, -7.853], [-4.615, 4.438, -7.847], [-6.158, -1.776, -7.259], [-4.613, 0.879, -7.259], [-1.534, 6.218, -7.259], [-3.087, -1.768, -7.244], [-6.155, 3.535, -7.244], [-3.063, 3.554, -7.244], [-1.539, 0.886, -7.238], [-1.538, 0.887, -5.341], [-3.072, 3.555, -5.346], [-6.154, -1.775, -5.353], [-1.535, 6.215, -5.353], [-3.081, -1.775, -5.346], [-4.614, 0.884, -5.353], [-6.15, 3.546, -5.346], [-6.152, -3.552, -4.73], [-1.536, 4.441, -4.728], [-4.618, -0.888, -4.728], [-6.15, 1.772, -4.728], [-1.537, -0.89, -4.73], [-3.077, 1.774, -4.73], [-4.614, 4.439, -4.729], [-6.152, -3.552, -2.836], [-1.538, 4.44, -2.836], [-4.614, -0.888, -2.836], [-6.152, 1.776, -2.836], [-1.538, -0.888, -2.836], [-3.076, 1.776, -2.836], [-4.614, 4.44, -2.836], [-4.614, -2.664, -2.205], [-6.152, 0.0, -2.205], [-3.076, 0.0, -2.205], [-4.614, 2.664, -2.205], [0.0, 0.0, -2.205], [-1.538, 2.664, -2.205], [-3.076, 5.327, -2.205], [-4.614, -2.664, -0.312], [-6.152, 0.0, -0.312], [-3.076, 0.0, -0.312], [-4.614, 2.664, -0.312], [0.0, 0.0, -0.312], [-1.538, 2.664, -0.312], [-3.076, 5.327, -0.312], [-6.152, -3.552, 0.312], [-1.538, 4.44, 0.312], [-4.614, -0.888, 0.312], [-6.152, 1.776, 0.312], [-1.538, -0.888, 0.312], [-3.076, 1.776, 0.312], [-4.614, 4.44, 0.312], [-6.152, -3.552, 2.199], [-1.538, 4.44, 2.199], [-4.614, -0.888, 2.199], [-6.152, 1.776, 2.199], [-1.538, -0.888, 2.199], [-3.076, 1.776, 2.199], [-4.614, 4.44, 2.199], [-1.538, 0.888, 2.83], [-3.076, 3.552, 2.83], [-6.152, -1.776, 2.83], [-1.538, 6.215, 2.83], [-3.076, -1.776, 2.83], [-4.614, 0.888, 2.83], [-6.152, 3.552, 2.83], [-1.543, 0.889, 4.727], [-3.072, 3.547, 4.728], [-6.149, -1.774, 4.725], [-1.537, 6.216, 4.732], [-3.075, -1.777, 4.725], [-4.609, 0.894, 4.728], [-6.153, 3.552, 4.725], [-6.157, -3.551, 5.343], [-1.536, 4.436, 5.35], [-4.61, -0.882, 5.344], [-6.147, 1.779, 5.35], [-1.542, -0.885, 5.35], [-3.075, 1.776, 5.366], [-4.61, 4.435, 5.343], [-4.604, 4.434, 7.23], [-6.161, -3.554, 7.23], [-4.611, -0.875, 7.232], [-1.536, 4.431, 7.241], [-6.143, 1.783, 7.24], [-1.546, -0.882, 7.241], [-3.074, 1.778, 7.279], [-4.613, -2.662, 7.815], [-3.068, 5.333, 7.859], [-1.538, 7.985, 7.86], [-6.157, 0.006, 7.86], [-4.614, 2.674, 7.899], [-1.529, 2.663, 7.9], [-3.081, -0.002, 7.902], [-4.617, -2.661, 9.671], [-3.062, 5.35, 9.741], [-7.68, 2.641, 9.742], [-6.18, 0.006, 9.743], [-4.611, 2.692, 9.835], [-1.517, 2.649, 9.838], [-3.102, -0.01, 9.841], [-4.619, 4.537, 10.362], [-6.067, -3.596, 10.368], [-4.698, -0.938, 10.368], [-1.554, 4.452, 10.451], [-1.521, -0.882, 10.451], [-6.154, 1.762, 10.452], [-3.076, 1.778, 10.474], [-3.591, -0.353, 12.913], [-0.962, 2.409, 12.914], [-4.662, 3.305, 12.919], [-1.535, 6.226, 13.025], [-4.607, -2.653, 14.982], [-5.38, 1.337, 15.118], [-1.526, 0.014, 15.116], [-2.305, 4.015, 15.118], [-6.132, -0.879, 14.988], [-3.847, 5.774, 14.996], [-6.92, 3.13, 14.991], [-3.07, 1.789, 15.191], [-3.857, -0.466, 17.159], [-0.723, 2.234, 17.16], [-4.628, 3.597, 17.161], [-1.531, 6.229, 17.164], [-3.066, 1.79, 19.074], [-1.533, 0.017, 19.433], [-6.148, -0.877, 19.101], [-4.603, -2.649, 19.434], [-3.833, 5.787, 19.096], [-2.304, 4.005, 19.432], [-6.914, 3.118, 19.101], [-5.368, 1.344, 19.427], [-3.832, -0.401, 21.39], [-0.759, 2.234, 21.401], [-4.63, 3.556, 21.39], [-1.507, 6.213, 21.387]]}, "structure_relaxed_in_r2scan": {"lattice_angstrom": [[-1.538, 7.991, 0.0], [-6.152, -5.327, 0.0], [2.309, 5.786, 37.633]], "species": ["Ga", "Ga", "Ga", "Ga", "Ga", "Ga", "Ga", "Ga", "Er", "Er", "Er", "Er", "C", "C", "C", "C", "C", "C", "C", "Si", "Si", "Si", "Si", "Si", "Si", "Si", "C", "C", "C", "C", "C", "C", "C", "Si", "Si", "Si", "Si", "Si", "Si", "Si", "C", "C", "C", "C", "C", "C", "C", "Si", "Si", "Si", "Si", "Si", "Si", "Si", "C", "C", "C", "C", "C", "C", "C", "Si", "Si", "Si", "Si", "Si", "Si", "Si", "C", "C", "C", "C", "C", "C", "C", "Si", "Si", "Si", "Si", "Si", "Si", "Si", "C", "C", "C", "C", "C", "C", "C", "Si", "Si", "Si", "Si", "Si", "Si", "Si", "C", "C", "C", "C", "C", "C", "C", "Si", "Si", "Si", "Si", "Si", "Si", "Si", "C", "C", "C", "C", "C", "C", "C", "Si", "Si", "Si", "Si", "Si", "Si", "Si", "C", "C", "C", "C", "C", "C", "C", "Si", "Si", "Si", "Si", "Si", "Si", "Si", "Er", "Er", "Er", "Er", "Ga", "Ga", "Ga", "Ga", "Ga", "Ga", "Ga", "Ga", "Er", "Er", "Er", "Er", "Ga", "Ga", "Ga", "Ga", "Ga", "Ga", "Ga", "Ga", "Er", "Er", "Er", "Er"], "cartesian_positions_angstrom": [[-6.153, -0.006, -14.535], [-2.267, -1.33, -14.5], [-5.404, -3.971, -14.471], [-3.086, 2.614, -14.478], [-2.308, 4.825, -14.502], [-5.422, 2.242, -14.509], [-4.567, -1.751, -14.483], [-1.534, 0.884, -14.223], [-4.602, 4.436, -12.372], [-1.703, 6.623, -12.163], [-6.418, -2.111, -12.155], [-4.211, 0.821, -12.151], [-6.152, 0.0, -10.576], [-3.106, 5.35, -10.471], [-4.62, -2.702, -10.47], [-4.581, 2.677, -10.47], [-3.082, 0.017, -10.346], [-1.519, 2.663, -10.341], [-1.551, 7.975, -10.34], [-4.603, -0.925, -9.81], [-6.128, 1.803, -9.809], [-1.574, 4.449, -9.809], [-6.146, -3.607, -9.749], [-3.032, 1.81, -9.752], [-1.589, -0.867, -9.749], [-4.616, 4.439, -9.722], [-4.632, -0.893, -7.897], [-6.138, 1.763, -7.896], [-1.535, 4.458, -7.897], [-3.079, 1.783, -7.858], [-1.546, -0.894, -7.857], [-6.145, -3.554, -7.856], [-4.614, 4.439, -7.86], [-6.159, -1.775, -7.254], [-4.612, 0.883, -7.253], [-1.535, 6.221, -7.253], [-3.087, -1.768, -7.244], [-6.154, 3.54, -7.244], [-3.065, 3.556, -7.244], [-1.539, 0.888, -7.24], [-1.538, 0.888, -5.345], [-3.073, 3.557, -5.349], [-6.156, -1.774, -5.352], [-1.536, 6.218, -5.352], [-3.083, -1.776, -5.349], [-4.614, 0.884, -5.352], [-6.149, 3.546, -5.349], [-6.152, -3.552, -4.728], [-1.536, 4.443, -4.726], [-4.618, -0.888, -4.726], [-6.15, 1.772, -4.726], [-1.539, -0.888, -4.728], [-3.076, 1.776, -4.728], [-4.614, 4.439, -4.726], [-6.152, -3.552, -2.836], [-1.538, 4.44, -2.836], [-4.614, -0.888, -2.836], [-6.152, 1.776, -2.836], [-1.538, -0.888, -2.836], [-3.076, 1.776, -2.836], [-4.614, 4.44, -2.836], [-4.614, -2.664, -2.205], [-6.152, 0.0, -2.205], [-3.076, 0.0, -2.205], [-4.614, 2.664, -2.205], [0.0, 0.0, -2.205], [-1.538, 2.664, -2.205], [-3.076, 5.327, -2.205], [-4.614, -2.664, -0.312], [-6.152, 0.0, -0.312], [-3.076, 0.0, -0.312], [-4.614, 2.664, -0.312], [0.0, 0.0, -0.312], [-1.538, 2.664, -0.312], [-3.076, 5.327, -0.312], [-6.152, -3.552, 0.312], [-1.538, 4.44, 0.312], [-4.614, -0.888, 0.312], [-6.152, 1.776, 0.312], [-1.538, -0.888, 0.312], [-3.076, 1.776, 0.312], [-4.614, 4.44, 0.312], [-6.152, -3.552, 2.199], [-1.538, 4.44, 2.199], [-4.614, -0.888, 2.199], [-6.152, 1.776, 2.199], [-1.538, -0.888, 2.199], [-3.076, 1.776, 2.199], [-4.614, 4.44, 2.199], [-1.538, 0.888, 2.83], [-3.076, 3.552, 2.83], [-6.152, -1.776, 2.83], [-1.538, 6.215, 2.83], [-3.076, -1.776, 2.83], [-4.614, 0.888, 2.83], [-6.152, 3.552, 2.83], [-1.543, 0.89, 4.729], [-3.074, 3.546, 4.729], [-6.148, -1.774, 4.724], [-1.537, 6.216, 4.735], [-3.076, -1.778, 4.723], [-4.609, 0.893, 4.729], [-6.154, 3.554, 4.724], [-6.158, -3.55, 5.35], [-1.536, 4.432, 5.356], [-4.609, -0.882, 5.35], [-6.145, 1.782, 5.355], [-1.545, -0.885, 5.355], [-3.074, 1.776, 5.379], [-4.61, 4.434, 5.35], [-4.605, 4.436, 7.235], [-6.158, -3.554, 7.236], [-4.611, -0.878, 7.236], [-1.534, 4.426, 7.244], [-6.14, 1.786, 7.242], [-1.55, -0.881, 7.243], [-3.073, 1.777, 7.305], [-4.612, -2.662, 7.831], [-3.065, 5.334, 7.859], [-1.537, 7.981, 7.858], [-6.16, 0.008, 7.858], [-4.614, 2.68, 7.921], [-1.521, 2.659, 7.926], [-3.086, -0.008, 7.923], [-4.611, -2.66, 9.684], [-3.053, 5.355, 9.73], [-7.678, 2.637, 9.729], [-6.182, 0.012, 9.729], [-4.607, 2.706, 9.869], [-1.504, 2.642, 9.884], [-3.111, -0.013, 9.877], [-4.596, 4.582, 10.408], [-6.031, -3.632, 10.407], [-4.744, -0.94, 10.404], [-1.551, 4.466, 10.456], [-1.511, -0.882, 10.457], [-6.158, 1.759, 10.456], [-3.078, 1.78, 10.507], [-3.44, -0.386, 12.755], [-1.041, 2.548, 12.747], [-4.779, 3.186, 12.764], [-1.524, 6.219, 12.894], [-4.608, -2.66, 14.845], [-5.388, 1.31, 15.042], [-1.514, 0.017, 15.028], [-2.323, 4.015, 15.034], [-6.145, -0.907, 15.028], [-3.858, 5.782, 15.021], [-6.908, 3.122, 15.044], [-3.077, 1.781, 15.047], [-3.85, -0.45, 17.03], [-0.758, 2.224, 17.032], [-4.619, 3.564, 17.035], [-1.532, 6.222, 17.056], [-3.072, 1.782, 19.099], [-1.539, 0.012, 19.091], [-6.148, -0.886, 19.113], [-4.606, -2.658, 19.093], [-3.843, 5.776, 19.123], [-2.304, 4.01, 19.114], [-6.92, 3.112, 19.099], [-5.376, 1.339, 19.101], [-3.858, -0.42, 21.153], [-0.761, 2.229, 21.126], [-4.619, 3.536, 21.16], [-1.514, 6.226, 21.153]]}}, {"contact_face": "(11-20)", "contact_strains_percent": [0.4, -2.0], "area_angstrom2": 57.4, "formula": "C63Er14Ga26Si67", "electron_barrier_eV": 1.71, "hole_barrier_eV": 1.43, "interface_energy_J_per_m2": 1.72, "rough_electron_barrier_at_the_opposite_face_eV": 1.83, "k_mesh": [4, 4, 1], "largest_force_eV_per_angstrom": 0.044, "relaxation_settled": true, "thickest_mixed_layer_angstrom": 0.0, "contact_atoms": 40, "contact_atoms_over_3.6_angstrom_from_the_semiconductors": 25, "structure_from_the_learned_potential": {"lattice_angstrom": [[-1.538, 7.991, 0.0], [-6.152, -5.327, 0.0], [2.254, 0.341, 38.301]], "species": ["Er", "Ga", "Ga", "Er", "Ga", "Ga", "Er", "Er", "Ga", "Ga", "Si", "Si", "Si", "C", "C", "C", "C", "C", "C", "C", "Si", "Si", "Si", "Si", "Si", "Si", "Si", "C", "C", "C", "C", "C", "C", "C", "Si", "Si", "Si", "Si", "Si", "Si", "Si", "C", "C", "C", "C", "C", "C", "C", "Si", "Si", "Si", "Si", "Si", "Si", "Si", "C", "C", "C", "C", "C", "C", "C", "Si", "Si", "Si", "Si", "Si", "Si", "Si", "C", "C", "C", "C", "C", "C", "C", "Si", "Si", "Si", "Si", "Si", "Si", "Si", "C", "C", "C", "C", "C", "C", "C", "Si", "Si", "Si", "Si", "Si", "Si", "Si", "C", "C", "C", "C", "C", "C", "C", "Si", "Si", "Si", "Si", "Si", "Si", "Si", "C", "C", "C", "C", "C", "C", "C", "Si", "Si", "Si", "Si", "Si", "Si", "Si", "C", "C", "C", "C", "C", "C", "C", "Si", "Si", "Si", "Si", "Si", "Si", "Si", "Si", "Ga", "Ga", "Ga", "Ga", "Er", "Er", "Ga", "Ga", "Ga", "Er", "Ga", "Er", "Er", "Er", "Ga", "Ga", "Ga", "Ga", "Er", "Er", "Ga", "Ga", "Ga", "Ga", "Er", "Er", "Ga", "Ga", "Ga", "Ga"], "cartesian_positions_angstrom": [[-4.545, -2.65, -14.886], [-0.296, 0.137, -14.671], [-2.677, -0.153, -14.648], [-5.341, 1.336, -14.647], [-1.083, 4.345, -14.564], [-3.48, 3.741, -14.525], [-1.558, 2.129, -12.729], [-2.985, 5.915, -12.681], [-6.91, 2.947, -12.464], [-3.766, 0.118, -12.404], [-6.112, -0.553, -12.285], [-4.473, 2.794, -12.27], [-4.693, -2.566, -12.118], [-7.668, 2.67, -10.476], [-3.105, 0.001, -10.422], [-6.176, -0.042, -10.397], [-4.596, 2.688, -10.364], [-3.077, 5.332, -10.377], [-1.543, 2.645, -10.371], [-4.608, -2.662, -10.272], [-6.155, 1.762, -9.823], [-1.537, -0.894, -9.823], [-1.582, 4.404, -9.794], [-3.053, 1.78, -9.769], [-6.183, -3.553, -9.761], [-4.573, 4.467, -9.744], [-4.621, -0.879, -9.722], [-6.153, 1.769, -7.911], [-1.537, -0.873, -7.904], [-1.539, 4.433, -7.877], [-3.084, 1.768, -7.868], [-6.154, -3.565, -7.864], [-4.61, 4.436, -7.857], [-4.615, -0.882, -7.85], [-1.541, 6.211, -7.268], [-6.151, 3.545, -7.251], [-3.068, -1.774, -7.246], [-1.542, 0.887, -7.242], [-6.159, -1.782, -7.243], [-3.072, 3.548, -7.238], [-4.619, 0.892, -7.24], [-1.539, 0.886, -5.346], [-3.074, 3.549, -5.343], [-6.151, -1.778, -5.346], [-1.538, 6.217, -5.361], [-3.072, -1.774, -5.35], [-4.618, 0.89, -5.346], [-6.151, 3.546, -5.352], [-6.151, -3.554, -4.728], [-1.537, 4.44, -4.73], [-4.614, -0.888, -4.729], [-6.154, 1.775, -4.727], [-1.536, -0.888, -4.728], [-3.076, 1.775, -4.726], [-4.613, 4.437, -4.73], [-6.152, -3.552, -2.836], [-1.538, 4.44, -2.836], [-4.614, -0.888, -2.836], [-6.152, 1.776, -2.836], [-1.538, -0.888, -2.836], [-3.076, 1.776, -2.836], [-4.614, 4.44, -2.836], [-4.614, -2.664, -2.205], [-6.152, 0.0, -2.205], [-3.076, 0.0, -2.205], [-4.614, 2.664, -2.205], [0.0, 0.0, -2.205], [-1.538, 2.664, -2.205], [-3.076, 5.327, -2.205], [-4.614, -2.664, -0.312], [-6.152, 0.0, -0.312], [-3.076, 0.0, -0.312], [-4.614, 2.664, -0.312], [0.0, 0.0, -0.312], [-1.538, 2.664, -0.312], [-3.076, 5.327, -0.312], [-6.152, -3.552, 0.312], [-1.538, 4.44, 0.312], [-4.614, -0.888, 0.312], [-6.152, 1.776, 0.312], [-1.538, -0.888, 0.312], [-3.076, 1.776, 0.312], [-4.614, 4.44, 0.312], [-6.152, -3.552, 2.199], [-1.538, 4.44, 2.199], [-4.614, -0.888, 2.199], [-6.152, 1.776, 2.199], [-1.538, -0.888, 2.199], [-3.076, 1.776, 2.199], [-4.614, 4.44, 2.199], [-1.538, 0.888, 2.83], [-3.076, 3.552, 2.83], [-6.152, -1.776, 2.83], [-1.538, 6.215, 2.83], [-3.076, -1.776, 2.83], [-4.614, 0.888, 2.83], [-6.152, 3.552, 2.83], [-1.535, 0.887, 4.727], [-3.074, 3.555, 4.73], [-6.154, -1.771, 4.728], [-1.539, 6.217, 4.725], [-3.078, -1.772, 4.728], [-4.613, 0.889, 4.725], [-6.148, 3.553, 4.729], [-6.149, -3.548, 5.345], [-1.538, 4.446, 5.355], [-4.618, -0.885, 5.35], [-6.152, 1.772, 5.345], [-1.538, -0.89, 5.349], [-3.073, 1.776, 5.345], [-4.612, 4.445, 5.35], [-6.147, -3.545, 7.232], [-3.07, 1.773, 7.233], [-6.153, 1.766, 7.236], [-1.537, -0.894, 7.244], [-4.61, 4.448, 7.245], [-4.619, -0.884, 7.248], [-1.538, 4.45, 7.257], [-4.617, 2.664, 7.841], [-7.686, 2.67, 7.854], [-1.532, 2.67, 7.859], [-3.074, -0.008, 7.861], [-4.614, -2.659, 7.873], [-6.152, 0.001, 7.894], [-3.076, 5.329, 7.897], [-4.624, 2.655, 9.713], [-6.143, -5.31, 9.728], [-1.536, 2.67, 9.748], [-3.07, -0.017, 9.762], [-4.616, -2.655, 9.778], [-3.086, 5.329, 9.845], [-6.155, -0.004, 9.84], [-3.083, 1.774, 10.318], [-4.648, 4.402, 10.388], [-6.154, 1.814, 10.42], [-1.501, -0.849, 10.407], [-6.159, -3.55, 10.424], [-4.595, -0.892, 10.438], [-1.549, 4.415, 10.45], [-3.094, 1.724, 12.609], [-4.726, 3.888, 12.841], [-1.44, -0.423, 12.864], [-3.87, -0.852, 12.958], [-2.276, 4.228, 12.963], [-6.275, 1.019, 13.263], [-6.02, -3.002, 13.335], [-5.73, 3.318, 15.118], [-0.405, 0.027, 15.13], [-4.963, -0.784, 15.215], [-3.85, 5.681, 15.231], [-1.202, 4.164, 15.22], [-3.073, 1.672, 15.376], [-5.833, -2.991, 17.264], [-6.466, 1.034, 17.268], [-4.657, 3.525, 17.302], [-3.831, -0.633, 17.34], [-2.324, 4.01, 17.347], [-1.493, -0.163, 17.311], [-3.072, 1.688, 19.329], [-3.843, 5.682, 19.531], [-0.389, 0.13, 19.425], [-1.157, 4.108, 19.438], [-5.76, 3.251, 19.423], [-4.993, -0.734, 19.434], [-6.608, 1.008, 21.586], [-5.694, -2.952, 21.604], [-3.894, -0.444, 21.552], [-4.594, 3.38, 21.513], [-1.548, 0.01, 21.522], [-2.241, 3.817, 21.564]]}, "structure_relaxed_in_r2scan": {"lattice_angstrom": [[-1.538, 7.991, 0.0], [-6.152, -5.327, 0.0], [2.248, 0.305, 38.132]], "species": ["Er", "Ga", "Ga", "Er", "Ga", "Ga", "Er", "Er", "Ga", "Ga", "Si", "Si", "Si", "C", "C", "C", "C", "C", "C", "C", "Si", "Si", "Si", "Si", "Si", "Si", "Si", "C", "C", "C", "C", "C", "C", "C", "Si", "Si", "Si", "Si", "Si", "Si", "Si", "C", "C", "C", "C", "C", "C", "C", "Si", "Si", "Si", "Si", "Si", "Si", "Si", "C", "C", "C", "C", "C", "C", "C", "Si", "Si", "Si", "Si", "Si", "Si", "Si", "C", "C", "C", "C", "C", "C", "C", "Si", "Si", "Si", "Si", "Si", "Si", "Si", "C", "C", "C", "C", "C", "C", "C", "Si", "Si", "Si", "Si", "Si", "Si", "Si", "C", "C", "C", "C", "C", "C", "C", "Si", "Si", "Si", "Si", "Si", "Si", "Si", "C", "C", "C", "C", "C", "C", "C", "Si", "Si", "Si", "Si", "Si", "Si", "Si", "C", "C", "C", "C", "C", "C", "C", "Si", "Si", "Si", "Si", "Si", "Si", "Si", "Si", "Ga", "Ga", "Ga", "Ga", "Er", "Er", "Ga", "Ga", "Ga", "Er", "Ga", "Er", "Er", "Er", "Ga", "Ga", "Ga", "Ga", "Er", "Er", "Ga", "Ga", "Ga", "Ga", "Er", "Er", "Ga", "Ga", "Ga", "Ga"], "cartesian_positions_angstrom": [[-4.54, -2.604, -14.824], [-0.307, 0.166, -14.618], [-2.668, -0.156, -14.611], [-5.342, 1.355, -14.62], [-1.102, 4.378, -14.492], [-3.472, 3.766, -14.416], [-1.558, 2.128, -12.686], [-2.946, 6.003, -12.634], [-6.924, 2.973, -12.44], [-3.74, 0.081, -12.397], [-6.1, -0.55, -12.283], [-4.49, 2.686, -12.264], [-4.656, -2.546, -12.09], [-7.669, 2.674, -10.476], [-3.104, -0.003, -10.416], [-6.18, -0.047, -10.405], [-4.587, 2.686, -10.373], [-3.078, 5.331, -10.382], [-1.54, 2.646, -10.37], [-4.607, -2.661, -10.259], [-6.153, 1.76, -9.819], [-1.539, -0.9, -9.812], [-1.583, 4.406, -9.787], [-3.045, 1.782, -9.766], [-6.182, -3.547, -9.752], [-4.571, 4.465, -9.741], [-4.622, -0.883, -9.711], [-6.152, 1.767, -7.911], [-1.536, -0.872, -7.902], [-1.541, 4.434, -7.875], [-3.083, 1.767, -7.869], [-6.155, -3.566, -7.862], [-4.609, 4.432, -7.856], [-4.618, -0.882, -7.846], [-1.541, 6.21, -7.264], [-6.151, 3.545, -7.25], [-3.069, -1.777, -7.245], [-1.542, 0.887, -7.238], [-6.163, -1.781, -7.24], [-3.072, 3.547, -7.236], [-4.618, 0.893, -7.238], [-1.542, 0.886, -5.345], [-3.074, 3.548, -5.343], [-6.152, -1.779, -5.346], [-1.54, 6.217, -5.359], [-3.073, -1.775, -5.351], [-4.619, 0.89, -5.345], [-6.152, 3.546, -5.352], [-6.152, -3.555, -4.725], [-1.538, 4.439, -4.727], [-4.614, -0.889, -4.726], [-6.155, 1.775, -4.724], [-1.537, -0.888, -4.725], [-3.078, 1.775, -4.722], [-4.614, 4.436, -4.727], [-6.152, -3.552, -2.836], [-1.538, 4.44, -2.836], [-4.614, -0.888, -2.836], [-6.152, 1.776, -2.836], [-1.538, -0.888, -2.836], [-3.076, 1.776, -2.836], [-4.614, 4.44, -2.836], [-4.614, -2.664, -2.205], [-6.152, 0.0, -2.205], [-3.076, 0.0, -2.205], [-4.614, 2.664, -2.205], [0.0, 0.0, -2.205], [-1.538, 2.664, -2.205], [-3.076, 5.327, -2.205], [-4.614, -2.664, -0.312], [-6.152, 0.0, -0.312], [-3.076, 0.0, -0.312], [-4.614, 2.664, -0.312], [0.0, 0.0, -0.312], [-1.538, 2.664, -0.312], [-3.076, 5.327, -0.312], [-6.152, -3.552, 0.312], [-1.538, 4.44, 0.312], [-4.614, -0.888, 0.312], [-6.152, 1.776, 0.312], [-1.538, -0.888, 0.312], [-3.076, 1.776, 0.312], [-4.614, 4.44, 0.312], [-6.152, -3.552, 2.199], [-1.538, 4.44, 2.199], [-4.614, -0.888, 2.199], [-6.152, 1.776, 2.199], [-1.538, -0.888, 2.199], [-3.076, 1.776, 2.199], [-4.614, 4.44, 2.199], [-1.538, 0.888, 2.83], [-3.076, 3.552, 2.83], [-6.152, -1.776, 2.83], [-1.538, 6.215, 2.83], [-3.076, -1.776, 2.83], [-4.614, 0.888, 2.83], [-6.152, 3.552, 2.83], [-1.535, 0.886, 4.726], [-3.074, 3.552, 4.728], [-6.153, -1.775, 4.727], [-1.539, 6.215, 4.723], [-3.077, -1.775, 4.726], [-4.613, 0.887, 4.724], [-6.149, 3.55, 4.727], [-6.148, -3.552, 5.349], [-1.539, 4.444, 5.355], [-4.617, -0.887, 5.352], [-6.152, 1.77, 5.35], [-1.537, -0.891, 5.351], [-3.073, 1.773, 5.347], [-4.612, 4.442, 5.351], [-6.146, -3.549, 7.234], [-3.071, 1.771, 7.234], [-6.152, 1.766, 7.238], [-1.534, -0.894, 7.244], [-4.612, 4.442, 7.244], [-4.618, -0.887, 7.246], [-1.539, 4.446, 7.253], [-4.619, 2.659, 7.853], [-7.68, 2.668, 7.871], [-1.53, 2.665, 7.864], [-3.073, -0.01, 7.86], [-4.615, -2.662, 7.877], [-6.152, -0.003, 7.897], [-3.077, 5.327, 7.891], [-4.622, 2.654, 9.728], [-6.132, -5.317, 9.744], [-1.537, 2.664, 9.75], [-3.065, -0.016, 9.762], [-4.614, -2.664, 9.783], [-3.082, 5.33, 9.841], [-6.15, -0.016, 9.833], [-3.08, 1.776, 10.309], [-4.646, 4.404, 10.384], [-6.151, 1.804, 10.482], [-1.488, -0.852, 10.391], [-6.163, -3.565, 10.48], [-4.593, -0.899, 10.418], [-1.545, 4.409, 10.43], [-3.086, 1.714, 12.604], [-4.713, 3.873, 12.83], [-1.468, -0.439, 12.845], [-3.906, -0.787, 12.951], [-2.256, 4.183, 12.965], [-6.294, 1.033, 13.246], [-6.005, -2.985, 13.301], [-5.735, 3.319, 15.087], [-0.415, 0.059, 15.088], [-4.963, -0.742, 15.194], [-3.849, 5.69, 15.258], [-1.186, 4.154, 15.207], [-3.071, 1.689, 15.348], [-5.795, -2.968, 17.243], [-6.513, 1.036, 17.242], [-4.645, 3.464, 17.262], [-3.825, -0.627, 17.302], [-2.327, 4.03, 17.31], [-1.503, -0.086, 17.263], [-3.084, 1.695, 19.324], [-3.847, 5.691, 19.455], [-0.365, 0.049, 19.357], [-1.135, 4.015, 19.384], [-5.786, 3.344, 19.367], [-5.029, -0.633, 19.365], [-6.6, 1.011, 21.498], [-5.721, -2.955, 21.527], [-3.891, -0.505, 21.47], [-4.597, 3.38, 21.437], [-1.557, 0.012, 21.42], [-2.259, 3.888, 21.504]]}}, {"contact_face": "(10-11)", "contact_strains_percent": [-1.2, -1.7], "area_angstrom2": 65.5, "formula": "C72Er15Ga26Si74", "electron_barrier_eV": 1.2, "hole_barrier_eV": 1.94, "interface_energy_J_per_m2": 1.7, "rough_electron_barrier_at_the_opposite_face_eV": 1.83, "k_mesh": [4, 4, 1], "largest_force_eV_per_angstrom": 0.056, "relaxation_settled": true, "thickest_mixed_layer_angstrom": 1.1, "contact_atoms": 41, "contact_atoms_over_3.6_angstrom_from_the_semiconductors": 20, "structure_from_the_learned_potential": {"lattice_angstrom": [[-1.538, 7.991, 0.0], [-7.689, -2.664, 0.0], [3.345, -0.098, 36.28]], "species": ["Ga", "Ga", "Ga", "Er", "Er", "Er", "Ga", "Ga", "Ga", "Si", "Ga", "Er", "Er", "Ga", "Er", "Ga", "C", "C", "C", "C", "C", "C", "C", "C", "Si", "Si", "Si", "Si", "Si", "Si", "Si", "Si", "C", "C", "C", "C", "C", "C", "C", "C", "Si", "Si", "Si", "Si", "Si", "Si", "Si", "Si", "C", "C", "C", "C", "C", "C", "C", "C", "Si", "Si", "Si", "Si", "Si", "Si", "Si", "Si", "C", "C", "C", "C", "C", "C", "C", "C", "Si", "Si", "Si", "Si", "Si", "Si", "Si", "Si", "C", "C", "C", "C", "C", "C", "C", "C", "Si", "Si", "Si", "Si", "Si", "Si", "Si", "Si", "C", "C", "C", "C", "C", "C", "C", "C", "Si", "Si", "Si", "Si", "Si", "Si", "Si", "Si", "C", "C", "C", "C", "C", "C", "C", "C", "Si", "Si", "Si", "Si", "Si", "Si", "Si", "Si", "C", "C", "C", "C", "C", "C", "C", "C", "Si", "Si", "Si", "Si", "Si", "Si", "Si", "Si", "C", "C", "C", "C", "C", "C", "C", "C", "Si", "Si", "Si", "Si", "Si", "Si", "Si", "Si", "Ga", "Ga", "Ga", "Er", "Er", "Ga", "Ga", "Er", "Si", "Ga", "Ga", "Ga", "Er", "Er", "Er", "Ga", "Ga", "Ga", "Ga", "Ga", "Ga", "Er", "Er", "Er", "Ga", "Ga", "Ga"], "cartesian_positions_angstrom": [[-1.247, 0.657, -15.609], [-4.988, 5.096, -15.507], [-6.924, 1.686, -15.461], [-3.916, 2.138, -15.135], [-1.817, 5.782, -15.063], [-5.953, -1.383, -14.934], [-0.972, 2.827, -14.717], [-2.945, -0.659, -14.585], [-6.574, 3.761, -14.023], [-2.45, 3.743, -13.124], [-4.492, 0.1, -12.642], [-4.529, 5.533, -12.322], [-1.464, 0.893, -12.307], [-4.524, 2.576, -12.326], [-7.313, 1.222, -12.234], [-7.644, 5.686, -12.113], [-3.087, -0.021, -10.53], [-1.488, 2.629, -10.453], [-7.648, -2.649, -10.429], [-6.207, 5.339, -10.41], [-3.133, 5.301, -10.366], [-7.691, 2.624, -10.357], [-6.146, 0.043, -10.352], [-4.627, 2.679, -10.32], [-1.576, 4.424, -9.848], [-3.057, 7.054, -9.848], [-3.058, 1.779, -9.824], [-4.633, -0.864, -9.798], [-7.696, 4.367, -9.771], [-7.65, -0.873, -9.755], [-4.64, 4.436, -9.712], [-6.157, 1.792, -9.685], [-3.074, 7.116, -7.918], [-3.069, 1.765, -7.907], [-1.548, 4.424, -7.899], [-4.603, -0.886, -7.891], [-7.693, 4.434, -7.866], [-7.684, -0.89, -7.86], [-4.638, 4.442, -7.839], [-6.149, 1.778, -7.814], [-1.544, 6.202, -7.268], [-3.074, 3.546, -7.259], [-1.533, 0.886, -7.262], [-4.608, 6.226, -7.256], [-6.144, -1.78, -7.251], [-4.604, 0.882, -7.244], [-7.702, 0.888, -7.241], [-6.167, 3.554, -7.212], [-1.538, 0.886, -5.356], [-3.078, 3.546, -5.356], [-6.147, -1.775, -5.35], [-7.694, 0.887, -5.343], [-1.543, 6.213, -5.359], [-4.609, 6.219, -5.354], [-4.607, 0.886, -5.347], [-6.155, 3.554, -5.327], [-7.69, -0.889, -4.73], [-1.542, 4.438, -4.73], [-4.61, -0.889, -4.727], [-6.152, 1.772, -4.725], [-7.696, 4.44, -4.726], [-3.074, 7.103, -4.73], [-3.073, 1.774, -4.727], [-4.612, 4.44, -4.728], [-7.69, -0.888, -2.836], [-1.538, 4.44, -2.836], [-4.614, -0.888, -2.836], [-6.152, 1.776, -2.836], [-7.69, 4.44, -2.836], [-3.076, 7.103, -2.836], [-3.076, 1.776, -2.836], [-4.614, 4.44, -2.836], [-6.152, 0.0, -2.205], [-7.69, 2.664, -2.205], [-3.076, 0.0, -2.205], [-4.614, 2.664, -2.205], [-6.152, 5.327, -2.205], [0.0, 0.0, -2.205], [-1.538, 2.664, -2.205], [-3.076, 5.327, -2.205], [-6.152, 0.0, -0.312], [-7.69, 2.664, -0.312], [-3.076, 0.0, -0.312], [-4.614, 2.664, -0.312], [-6.152, 5.327, -0.312], [0.0, 0.0, -0.312], [-1.538, 2.664, -0.312], [-3.076, 5.327, -0.312], [-7.69, -0.888, 0.312], [-1.538, 4.44, 0.312], [-4.614, -0.888, 0.312], [-6.152, 1.776, 0.312], [-7.69, 4.44, 0.312], [-3.076, 7.103, 0.312], [-3.076, 1.776, 0.312], [-4.614, 4.44, 0.312], [-7.69, -0.888, 2.199], [-1.538, 4.44, 2.199], [-4.614, -0.888, 2.199], [-6.152, 1.776, 2.199], [-7.69, 4.44, 2.199], [-3.076, 7.103, 2.199], [-3.076, 1.776, 2.199], [-4.614, 4.44, 2.199], [-1.538, 0.888, 2.83], [-3.076, 3.552, 2.83], [-6.152, -1.776, 2.83], [-7.69, 0.888, 2.83], [-1.538, 6.215, 2.83], [-4.614, 6.215, 2.83], [-4.614, 0.888, 2.83], [-6.152, 3.552, 2.83], [-1.541, 0.887, 4.732], [-3.076, 3.553, 4.736], [-6.154, -1.773, 4.718], [-7.689, 0.895, 4.732], [-1.536, 6.217, 4.728], [-4.612, 6.21, 4.734], [-4.612, 0.888, 4.728], [-6.145, 3.555, 4.734], [-7.692, -0.885, 5.338], [-1.541, 4.444, 5.351], [-4.616, -0.893, 5.336], [-6.144, 1.78, 5.348], [-7.685, 4.447, 5.337], [-3.074, 7.098, 5.348], [-3.079, 1.778, 5.351], [-4.609, 4.438, 5.37], [-7.693, -0.884, 7.223], [-4.62, -0.898, 7.223], [-7.682, 4.454, 7.224], [-6.14, 1.782, 7.249], [-3.074, 7.094, 7.25], [-3.083, 1.777, 7.253], [-1.54, 4.448, 7.252], [-4.607, 4.439, 7.3], [-7.683, 2.684, 7.835], [-3.088, -0.012, 7.836], [-9.221, 5.336, 7.846], [-6.153, -0.006, 7.844], [-1.534, 2.664, 7.859], [-6.158, 5.334, 7.887], [-3.065, 5.331, 7.912], [-4.61, 2.658, 7.912], [-7.679, 2.704, 9.71], [-3.104, -0.027, 9.711], [-6.16, -0.009, 9.727], [-7.684, -2.648, 9.731], [-1.53, 2.66, 9.749], [-6.166, 5.337, 9.816], [-4.608, 2.649, 9.898], [-3.059, 5.332, 9.9], [-6.212, 1.742, 10.36], [-3.075, 7.174, 10.362], [-1.461, 4.416, 10.391], [-3.016, 1.722, 10.39], [-7.722, 4.449, 10.422], [-4.638, -0.862, 10.424], [-7.686, -0.885, 10.425], [-4.634, 4.453, 10.487], [-2.041, 0.67, 12.457], [-7.744, 1.429, 12.458], [-5.309, 4.844, 12.894], [-2.673, 5.679, 13.006], [-4.724, 2.142, 13.01], [-7.507, 3.827, 13.047], [-3.993, -0.735, 13.049], [-6.898, -1.348, 13.243], [-1.689, 2.75, 13.708], [-8.642, 4.415, 15.233], [-5.071, -0.058, 15.238], [-3.085, 3.555, 15.39], [-2.158, 0.64, 15.702], [-7.787, 1.543, 15.698], [-5.746, 5.088, 15.738], [-2.753, 5.79, 16.16], [-6.828, -1.393, 16.247], [-4.858, 2.155, 16.153], [-0.524, 2.067, 18.015], [-6.142, 2.919, 18.033], [-4.052, 6.518, 18.043], [-5.178, 0.046, 18.453], [-3.147, 3.586, 18.497], [-8.784, 4.46, 18.498], [-7.851, 1.56, 19.004], [-5.743, 5.099, 18.916], [-2.228, 0.689, 19.005]]}, "structure_relaxed_in_r2scan": {"lattice_angstrom": [[-1.538, 7.991, 0.0], [-7.689, -2.664, 0.0], [3.095, 0.021, 36.025]], "species": ["Ga", "Ga", "Ga", "Er", "Er", "Er", "Ga", "Ga", "Ga", "Si", "Ga", "Er", "Er", "Ga", "Er", "Ga", "C", "C", "C", "C", "C", "C", "C", "C", "Si", "Si", "Si", "Si", "Si", "Si", "Si", "Si", "C", "C", "C", "C", "C", "C", "C", "C", "Si", "Si", "Si", "Si", "Si", "Si", "Si", "Si", "C", "C", "C", "C", "C", "C", "C", "C", "Si", "Si", "Si", "Si", "Si", "Si", "Si", "Si", "C", "C", "C", "C", "C", "C", "C", "C", "Si", "Si", "Si", "Si", "Si", "Si", "Si", "Si", "C", "C", "C", "C", "C", "C", "C", "C", "Si", "Si", "Si", "Si", "Si", "Si", "Si", "Si", "C", "C", "C", "C", "C", "C", "C", "C", "Si", "Si", "Si", "Si", "Si", "Si", "Si", "Si", "C", "C", "C", "C", "C", "C", "C", "C", "Si", "Si", "Si", "Si", "Si", "Si", "Si", "Si", "C", "C", "C", "C", "C", "C", "C", "C", "Si", "Si", "Si", "Si", "Si", "Si", "Si", "Si", "C", "C", "C", "C", "C", "C", "C", "C", "Si", "Si", "Si", "Si", "Si", "Si", "Si", "Si", "Ga", "Ga", "Ga", "Er", "Er", "Ga", "Ga", "Er", "Si", "Ga", "Ga", "Ga", "Er", "Er", "Er", "Ga", "Ga", "Ga", "Ga", "Ga", "Ga", "Er", "Er", "Er", "Ga", "Ga", "Ga"], "cartesian_positions_angstrom": [[-1.134, 0.62, -15.523], [-4.773, 5.043, -15.37], [-6.799, 1.582, -15.357], [-3.82, 2.091, -15.067], [-1.701, 5.747, -15.03], [-5.854, -1.432, -14.909], [-0.891, 2.786, -14.623], [-2.821, -0.684, -14.513], [-6.489, 3.727, -14.039], [-2.445, 3.78, -13.139], [-4.425, 0.122, -12.685], [-4.516, 5.561, -12.245], [-1.445, 0.899, -12.183], [-4.554, 2.612, -12.334], [-7.284, 1.201, -12.176], [-7.631, 5.745, -12.12], [-3.098, -0.018, -10.54], [-1.503, 2.648, -10.469], [-7.666, -2.645, -10.427], [-6.214, 5.347, -10.428], [-3.136, 5.309, -10.353], [-7.694, 2.638, -10.363], [-6.166, 0.049, -10.348], [-4.637, 2.685, -10.323], [-1.572, 4.442, -9.832], [-3.07, 7.058, -9.821], [-3.08, 1.79, -9.823], [-4.646, -0.858, -9.802], [-7.706, 4.383, -9.78], [-7.66, -0.866, -9.744], [-4.647, 4.435, -9.705], [-6.165, 1.802, -9.679], [-3.087, 7.12, -7.904], [-3.077, 1.768, -7.909], [-1.559, 4.428, -7.895], [-4.613, -0.879, -7.893], [-7.703, 4.439, -7.876], [-7.7, -0.885, -7.858], [-4.65, 4.445, -7.838], [-6.158, 1.783, -7.815], [-1.551, 6.209, -7.266], [-3.085, 3.55, -7.259], [-1.544, 0.889, -7.253], [-4.622, 6.229, -7.251], [-6.155, -1.777, -7.254], [-4.615, 0.887, -7.244], [-7.712, 0.893, -7.238], [-6.179, 3.558, -7.213], [-1.545, 0.888, -5.353], [-3.086, 3.546, -5.355], [-6.154, -1.772, -5.352], [-7.7, 0.89, -5.342], [-1.549, 6.216, -5.358], [-4.617, 6.22, -5.352], [-4.614, 0.888, -5.347], [-6.164, 3.556, -5.329], [-7.695, -0.887, -4.73], [-1.548, 4.44, -4.73], [-4.616, -0.886, -4.727], [-6.158, 1.776, -4.726], [-7.7, 4.443, -4.726], [-3.081, 7.105, -4.729], [-3.08, 1.775, -4.726], [-4.619, 4.442, -4.728], [-7.69, -0.888, -2.836], [-1.538, 4.44, -2.836], [-4.614, -0.888, -2.836], [-6.152, 1.776, -2.836], [-7.69, 4.44, -2.836], [-3.076, 7.103, -2.836], [-3.076, 1.776, -2.836], [-4.614, 4.44, -2.836], [-6.152, 0.0, -2.205], [-7.69, 2.664, -2.205], [-3.076, 0.0, -2.205], [-4.614, 2.664, -2.205], [-6.152, 5.327, -2.205], [0.0, 0.0, -2.205], [-1.538, 2.664, -2.205], [-3.076, 5.327, -2.205], [-6.152, 0.0, -0.312], [-7.69, 2.664, -0.312], [-3.076, 0.0, -0.312], [-4.614, 2.664, -0.312], [-6.152, 5.327, -0.312], [0.0, 0.0, -0.312], [-1.538, 2.664, -0.312], [-3.076, 5.327, -0.312], [-7.69, -0.888, 0.312], [-1.538, 4.44, 0.312], [-4.614, -0.888, 0.312], [-6.152, 1.776, 0.312], [-7.69, 4.44, 0.312], [-3.076, 7.103, 0.312], [-3.076, 1.776, 0.312], [-4.614, 4.44, 0.312], [-7.69, -0.888, 2.199], [-1.538, 4.44, 2.199], [-4.614, -0.888, 2.199], [-6.152, 1.776, 2.199], [-7.69, 4.44, 2.199], [-3.076, 7.103, 2.199], [-3.076, 1.776, 2.199], [-4.614, 4.44, 2.199], [-1.538, 0.888, 2.83], [-3.076, 3.552, 2.83], [-6.152, -1.776, 2.83], [-7.69, 0.888, 2.83], [-1.538, 6.215, 2.83], [-4.614, 6.215, 2.83], [-4.614, 0.888, 2.83], [-6.152, 3.552, 2.83], [-1.535, 0.881, 4.733], [-3.069, 3.548, 4.735], [-6.148, -1.778, 4.718], [-7.682, 0.889, 4.733], [-1.529, 6.212, 4.727], [-4.606, 6.205, 4.732], [-4.606, 0.882, 4.727], [-6.138, 3.55, 4.732], [-7.684, -0.891, 5.344], [-1.533, 4.439, 5.357], [-4.609, -0.899, 5.341], [-6.137, 1.774, 5.353], [-7.678, 4.441, 5.341], [-3.067, 7.091, 5.352], [-3.072, 1.772, 5.356], [-4.602, 4.433, 5.37], [-7.68, -0.893, 7.228], [-4.607, -0.905, 7.224], [-7.67, 4.442, 7.224], [-6.129, 1.773, 7.25], [-3.062, 7.085, 7.249], [-3.067, 1.767, 7.255], [-1.526, 4.437, 7.256], [-4.595, 4.429, 7.297], [-7.67, 2.674, 7.851], [-3.075, -0.022, 7.849], [-9.208, 5.322, 7.854], [-6.137, -0.014, 7.854], [-1.52, 2.654, 7.876], [-6.146, 5.324, 7.891], [-3.051, 5.32, 7.916], [-4.594, 2.646, 7.916], [-7.66, 2.686, 9.723], [-3.08, -0.036, 9.72], [-6.131, -0.018, 9.732], [-7.665, -2.672, 9.732], [-1.51, 2.648, 9.76], [-6.146, 5.324, 9.812], [-4.585, 2.638, 9.903], [-3.039, 5.316, 9.904], [-6.194, 1.724, 10.387], [-3.054, 7.167, 10.386], [-1.438, 4.401, 10.424], [-2.992, 1.708, 10.422], [-7.7, 4.436, 10.431], [-4.614, -0.877, 10.429], [-7.665, -0.902, 10.443], [-4.616, 4.441, 10.483], [-1.998, 0.606, 12.523], [-7.67, 1.424, 12.526], [-5.266, 4.817, 12.891], [-2.651, 5.685, 12.981], [-4.714, 2.118, 12.988], [-7.483, 3.828, 13.03], [-3.986, -0.76, 13.022], [-6.889, -1.353, 13.163], [-1.739, 2.777, 13.628], [-8.704, 4.442, 15.169], [-5.139, -0.004, 15.163], [-3.211, 3.631, 15.21], [-2.216, 0.687, 15.608], [-7.856, 1.562, 15.593], [-5.797, 5.137, 15.666], [-2.798, 5.813, 16.096], [-6.944, -1.326, 16.107], [-4.891, 2.189, 16.103], [-0.545, 2.081, 17.971], [-6.199, 2.955, 17.942], [-4.122, 6.553, 17.939], [-5.27, 0.098, 18.291], [-3.249, 3.66, 18.422], [-8.886, 4.518, 18.353], [-8.029, 1.664, 18.754], [-5.889, 5.187, 18.738], [-2.382, 0.774, 18.798]]}}], "notes_on_the_results": {"notes": ["the search could add or remove atoms at the chemical potentials given, as if from a reservoir, and the interface energy includes what that gained; had the two crystals been their only source, with pure elements left over, the same cells would give 2.08 J/m², or less if those elements reacted in turn"]}, "run_times": ["structure search with the learned potential PET-MAD, 3 runs (166 to 187 atoms): 804 to 1,095 s each on 16 vCPUs (AMD EPYC).", "r²SCAN relaxation in our DFT code, 3 runs (166 to 187 atoms): 118 to 269 s each on 16 vCPUs (AMD EPYC).", "r²SCAN single point in our DFT code (166 atoms): 649 s on 16 vCPUs (Intel Xeon).", "r²SCAN single point in our DFT code, 2 runs (170 to 187 atoms): 145 to 150 s each on 16 vCPUs (AMD EPYC)."]}